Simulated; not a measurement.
{"formula": "CsRbSiTe2S", "space_group": "C2/m", "property": "refractive index and optical absorption", "method": {"name": "r²SCAN+rVV10 by independent particles, moved to HSE06's gap, without excitons, local fields, phonons or spin–orbit coupling", "program": "dft", "known_error": "In our tests on 54 crystals with direct gaps over 1.2 eV, it missed the refractive index measured below the gap by 3% on average, while Abbe numbers were about a quarter too high, and absorption near the edge was often only half the measured."}, "notes": ["If p, d or f levels of Te form a band edge, spin–orbit coupling mixes them, which can brighten a weak or forbidden transition, though not one that parity forbids, and can shrink the spread between polarisations.", "The onsets share the error of HSE06's gap. In our tests on 150 semiconductors to which it gave 1 to 4 eV, HSE06 missed the measured gap by 0.3 eV on average, and was up to about 1 eV too narrow in ionic ones.", "Coordinates of k are in the reciprocal axes of the conventional cell.", "The remaining notes are on the crystal's structure and ground state.", "The gap in r²SCAN+rVV10 is typically 20 to 30% too narrow, by our tests.", "With spin–orbit coupling a gap in r²SCAN+rVV10 is usually too narrow, so it needn't be nearer the real one than the gap without."], "caution": "Some of these results are doubtful; see the notes after them.", "values": {"refractive_index_at_long_wavelengths": 2.08, "electronic_permittivity": 4.34, "refractive_index_at_589_nm": 2.2, "refractive_index_at_589_nm_by_polarisation": {"along b": 2.02, "at 57° from c": 2.2, "at 22° from a": 2.36}, "birefringence_at_long_wavelengths": 0.244, "birefringence_at_589_nm": 0.333, "abbe_number": 12, "onset_of_direct_absorption_at_1_per_μm_eV": 3.21, "onset_above_band_gap_eV": 0.41, "onset_of_direct_absorption_at_10_per_μm_eV": 3.43, "direct_absorption_at_589_nm_per_μm": 0, "efficiency_of_an_ideal_solar_cell_0.5_μm_thick_by_direct_absorption_percent": 2.8}, "structure": {"cell": {"a": 14.747, "b": 7.481, "c": 10.473, "beta": 125.71}, "sites": [["Cs", "4i", 0.0811, 0, 0.3401], ["Rb", "4i", 0.2916, 0, 0.1807], ["Si", "4i", 0.3977, 0, 0.835], ["Te", "4i", 0.2102, 0, 0.7771], ["Te", "4i", 0.4042, 0, 0.6058], ["S", "4g", 0, 0.2831, 0]], "relaxed_in": "r²SCAN+rVV10", "starting_structure": "a calculated one from the Open Quantum Materials Database"}, "ground_state": {"method": "r²SCAN+rVV10", "program": "dft", "energy_above_hull_meV_per_atom": 11, "magnetic_order": "none"}, "notes_on_the_results": {"notes": ["Every transition is moved up by 0.53 eV, which makes the least direct gap 2.79 eV, as in HSE06. That is also its band gap.", "The transition across r²SCAN+rVV10's least direct gap, at the zone-boundary point k = (1, 0, −0.5), is forbidden or nearly so: its Kane energy 2|p|²/m is under 0.01 eV. The first transition at that point whose mean Kane energy is 1 eV or more lies 0.62 eV higher.", "Direct absorption that is under 1 per μm, but can still matter in a thick piece, begins at the least direct gap of 2.79 eV.", "Some polarisation reaches 1 per μm at 3.17 eV, and at 3.26 eV all of them do, a spread of 0.10 eV. The first polarisation lies along b and the last at 60° from c, 90° apart.", "Up to 10 eV, the mean ε₂, smoothed by 0.1 eV, has peaks of 3.5 at 4.4 eV and 7.7 at 7.1 eV.", "Sunlight (AM1.5G) offers 3.2 mA/cm² above the band gap of 2.79 eV, of which a film 500 nm thick on a mirror, with no reflection at its front, absorbs 1.2. With only the radiative loss of a perfect absorber with that gap, a film's efficiency would be 2.8%.", "Spin–orbit coupling, which is left out, narrows the least direct gap by 0.13 eV, and may move the onsets by as much. The Abbe number would be lower, with the edge so near to blue light."]}, "run_times": {"this_property": ["HSE06 single point with band energies (12 atoms, 3×3×3 k-mesh, bands at 5 k-points): 77 s on 16 vCPUs (Intel Xeon).", "r²SCAN+rVV10 single point with independent-particle optics (12 atoms, 45 k-points, 139 bands, k·p interpolation between the k-points): 63 s on 4 vCPUs (AMD EPYC).", "r²SCAN+rVV10 single point with independent-particle optics (12 atoms, 45 k-points, 1 k-point for the optics, 26 empty bands): 37 s on 4 vCPUs (AMD EPYC).", "Together these used 27 vCPU-minutes."]}}